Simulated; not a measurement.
{"material": "CaAg on diamond(001)", "family": "contacts to diamond", "design": {"semiconductor": "diamond", "face": "(001)", "contact": "CaAg", "termination": null}, "name": "CaAg on diamond(001)", "semiconductor": "diamond", "semiconductor_face": "(001)", "contact": "CaAg", "contact_structure": "relaxed from COD 1509163", "contact_space_group": "Cmcm", "spin": "none, so any magnetic order is left out", "terminating_element": null, "segregated_element": null, "method": "Periodic cells of alternating semiconductor and contact, each with two interfaces and its own orientation of the contact, which takes the strain. The learned potential PET-MAD chose each cell's endings and arrangement. Our DFT code then relaxed all but the semiconductor's middle in r²SCAN (PAW, 480 eV). A barrier joins r²SCAN's Fermi level to the bulk's HSE06 band edges through the electrostatic potential in that middle, with spin–orbit coupling in the valence edge. It and the interface energy are means of the cell's two interfaces. The interface energy is against the bulk semiconductor and the strained contact, whose strain energy is the learned potential's, at the chemical potentials given, which are in the middle of any range that is left free, and against the pure element for any added atoms. That with no reservoir has each cell at the potentials that favour it least, of those that the two crystals allow. A relaxation has settled once its forces are under 0.12 eV/Å and the next step promises under 0.03 eV, or once they are under 0.35 eV/Å and two steps have gained under 0.03 eV.", "check_against_measurements": {"summary": "This method failed its comparison with measurements on such contacts. Against published hole barriers of 38 contacts on bare or terminated diamond, it was 0.62 eV off (root mean square), and 0.31 eV too high on average. The difference between two contacts or terminations was 0.66 eV off, which ties with the 0.67 eV of predicting none. Compounds and interface energies are unchecked. That comparison came before terminated faces were made to keep their order, and a rerun of most of those cases was no better. The calculated gap is 5.30 eV, against a measured 5.47 (as quoted by Baumann and Nemanich, Journal of Applied Physics 83, 2072, 1998). So these values are this method's, and aren't known to be a real contact's.", "properties": {}}, "notes": ["every interface is clean and at 0 K; the search lets the outer 3 to 4 Å of each crystal mix, which for a reactive metal can take up most or all of the contact, as that may be only 11 Å thick", "the search is short and can miss the lowest arrangement, and the barriers have no image lowering or band bending", "the k-mesh is shifted to leave out the zone's centre, so states at a band's very edge aren't sampled; a negative barrier means that the Fermi level lies in the band, and its size is rough", "VASP supplied the band edges' small steps from the k-mesh to the true extrema, and the spin–orbit shift"], "electron_barrier_eV": 4.23, "hole_barrier_eV": 1.06, "hse06_band_gap_eV": 5.3, "interface_energy_J_per_m2": 3.86, "interface_energy_with_no_reservoir_J_per_m2": 4.06, "values_are": "means over the cells", "cells_without_a_result": 0, "barrier_standard_error_eV": 0.15, "barrier_standard_error_is": "from the difference between a cell's two interfaces", "chemical_potentials_against_the_elements_eV": {"C": 0.0, "Ca": -0.31, "Ag": -0.31}, "cells": [{"contact_face": "(021)", "contact_strains_percent": [0.4, -5.2], "area_angstrom2": 57.1, "formula": "C159Ag12Ca17", "electron_barrier_eV": 4.31, "hole_barrier_eV": 0.98, "interface_energy_J_per_m2": 3.88, "rough_electron_barriers_at_the_semiconductors_upper_and_lower_faces_from_the_field_in_its_middle_eV": [4.61, 4.02], "k_mesh": [4, 4, 1], "largest_force_eV_per_angstrom": 0.207, "relaxation_settled": true, "thickest_mixed_layer_angstrom": 0.0, "contact_atoms": 29, "contact_atoms_over_3.6_angstrom_from_the_semiconductors": 18, "structure_from_the_learned_potential": {"lattice_angstrom": [[-7.553, 0.0, 0.0], [-2.518, -7.553, 0.0], [3.677, -0.25, 29.765]], "species": ["Ag", "Ag", "Ag", "Ag", "Ca", "Ca", "Ca", "Ca", "C", "C", "C", "C", "C", "C", "C", "C", "C", "C", "C", "C", "C", "C", "C", "C", "C", "C", "C", "C", "C", "C", "C", "C", "C", "C", "C", "C", "C", "C", "C", "C", "C", "C", "C", "C", "C", "C", "C", "C", "C", "C", "C", "C", "C", "C", "C", "C", "C", "C", "C", "C", "C", "C", "C", "C", "C", "C", "C", "C", "C", "C", "C", "C", "C", "C", "C", "C", "C", "C", "C", "C", "C", "C", "C", "C", "C", "C", "C", "C", "C", "C", "C", "C", "C", "C", "C", "C", "C", "C", "C", "C", "C", "C", "C", "C", "C", "C", "C", "C", "C", "C", "C", "C", "C", "C", "C", "C", "C", "C", "C", "C", "C", "C", "C", "C", "C", "C", "C", "C", "C", "C", "C", "C", "C", "C", "C", "C", "C", "C", "C", "C", "C", "C", "C", "C", "C", "C", "C", "C", "C", "C", "C", "C", "C", "C", "C", "C", "C", "C", "C", "C", "C", "C", "C", "C", "C", "C", "C", "Ca", "Ca", "Ca", "Ca", "Ca", "Ag", "Ag", "Ag", "Ag", "Ca", "Ca", "Ca", "Ca", "Ag", "Ag", "Ag", "Ag", "Ca", "Ca", "Ca", "Ca"], "cartesian_positions_angstrom": [[-5.045, -1.772, -11.993], [-6.563, -6.043, -11.877], [-3.894, -6.691, -11.331], [-2.421, -2.664, -11.248], [-5.019, -4.056, -9.902], [-7.36, -1.309, -9.76], [-8.829, -5.132, -9.321], [-3.764, -0.608, -9.255], [-8.724, -7.502, -8.052], [-6.329, -2.973, -7.958], [-3.763, -2.947, -7.937], [-1.294, -2.098, -7.912], [-6.384, -4.578, -7.898], [-3.69, -4.528, -7.884], [-1.3, -0.546, -7.871], [-7.51, -0.054, -7.22], [-5.029, -4.977, -7.172], [-5.056, -2.623, -7.14], [-7.558, -2.528, -7.134], [-2.528, -2.525, -7.109], [-7.681, -7.552, -7.098], [-2.422, -0.092, -7.09], [-2.601, -4.939, -7.044], [-7.473, -4.959, -7.052], [-5.016, -6.312, -6.337], [-2.525, -6.266, -6.313], [-7.523, -6.273, -6.289], [-5.029, -1.285, -6.279], [-7.488, -1.277, -6.226], [-7.626, -3.763, -6.195], [-2.6, -1.282, -6.202], [-2.437, -3.748, -6.178], [-5.04, -3.787, -6.148], [-3.774, -6.297, -5.374], [-6.276, -6.3, -5.378], [-8.81, -6.284, -5.374], [-1.249, -1.277, -5.339], [-3.8, -1.27, -5.335], [-6.283, -1.272, -5.338], [-3.772, -3.768, -5.304], [-6.302, -3.777, -5.306], [-8.803, -3.764, -5.289], [-3.773, -7.56, -4.466], [-8.806, -7.552, -4.463], [-3.786, -0.001, -4.457], [-6.292, -5.044, -4.45], [-3.768, -5.042, -4.451], [-8.816, -5.036, -4.442], [-6.293, -2.525, -4.439], [-3.783, -2.515, -4.429], [-1.253, -2.512, -4.43], [-2.518, -5.036, -3.561], [-2.518, -2.518, -3.561], [-7.553, -5.036, -3.561], [-7.553, -2.518, -3.561], [-7.553, 0.0, -3.561], [-5.036, -5.036, -3.561], [-5.036, -2.518, -3.561], [-5.036, 0.0, -3.561], [-2.518, 0.0, -3.561], [-2.518, -3.777, -2.67], [-2.518, -1.259, -2.67], [-7.553, -3.777, -2.67], [-7.553, -1.259, -2.67], [-2.518, -6.294, -2.67], [-5.036, -3.777, -2.67], [-5.036, -1.259, -2.67], [-7.553, -6.294, -2.67], [-5.036, -6.294, -2.67], [-8.812, -6.294, -1.78], [-1.259, -3.777, -1.78], [-6.294, -6.294, -1.78], [-6.294, -3.777, -1.78], [-6.294, -1.259, -1.78], [-3.777, -6.294, -1.78], [-3.777, -3.777, -1.78], [-3.777, -1.259, -1.78], [-1.259, -1.259, -1.78], [-8.812, -5.036, -0.89], [-1.259, -2.518, -0.89], [-6.294, -5.036, -0.89], [-6.294, -2.518, -0.89], [-6.294, 0.0, -0.89], [-3.777, -5.036, -0.89], [-3.777, -2.518, -0.89], [-3.777, 0.0, -0.89], [-1.259, 0.0, -0.89], [-7.553, -7.553, 0.0], [-7.553, -5.036, 0.0], [-5.036, -7.553, 0.0], [-5.036, -5.036, 0.0], [-5.036, -2.518, 0.0], [-2.518, -7.553, 0.0], [-2.518, -5.036, 0.0], [-2.518, -2.518, 0.0], [-7.553, -2.518, 0.0], [-7.553, -6.294, 0.89], [-7.553, -3.777, 0.89], [-5.036, -6.294, 0.89], [-5.036, -3.777, 0.89], [-5.036, -1.259, 0.89], [-2.518, -6.294, 0.89], [-2.518, -3.777, 0.89], [-2.518, -1.259, 0.89], [-7.553, -1.259, 0.89], [-3.777, -1.259, 1.78], [-6.294, -6.294, 1.78], [-1.259, -1.259, 1.78], [-3.777, -6.294, 1.78], [-3.777, -3.777, 1.78], [-6.294, -1.259, 1.78], [-8.812, -6.294, 1.78], [-8.812, -3.777, 1.78], [-6.294, -3.777, 1.78], [-6.294, -7.553, 2.67], [-6.294, -5.036, 2.67], [-3.777, -7.553, 2.67], [-3.777, -5.036, 2.67], [-3.777, -2.518, 2.67], [-8.812, -7.553, 2.67], [-8.812, -5.036, 2.67], [-1.259, -2.518, 2.67], [-6.294, -2.518, 2.67], [-2.518, -2.518, 3.561], [-2.518, 0.0, 3.561], [-7.553, -2.518, 3.561], [-2.518, -7.553, 3.561], [-2.518, -5.036, 3.561], [-5.036, -2.518, 3.561], [-7.553, -7.553, 3.561], [-7.553, -5.036, 3.561], [-5.036, -5.036, 3.561], [-7.549, -6.293, 4.425], [-2.503, -6.295, 4.44], [-5.048, -6.293, 4.434], [-2.53, -3.779, 4.449], [-7.556, -1.255, 4.446], [-5.012, -3.776, 4.461], [-2.49, -1.261, 4.453], [-5.032, -1.246, 4.453], [-7.54, -3.796, 4.455], [-3.781, -6.29, 5.262], [-1.319, -3.79, 5.323], [-8.742, -6.296, 5.328], [-3.693, -1.245, 5.331], [-6.355, -6.286, 5.336], [-6.358, -1.258, 5.347], [-6.224, -3.786, 5.353], [-3.773, -3.768, 5.417], [-1.239, -1.259, 5.416], [-1.18, -2.586, 6.178], [-3.842, -2.436, 6.183], [-8.818, -5.045, 6.251], [-8.813, -7.552, 6.26], [-6.289, -2.523, 6.255], [-3.77, 0.006, 6.258], [-3.776, -5.122, 6.264], [-3.766, -7.456, 6.264], [-6.29, -5.038, 6.277], [-5.022, -0.398, 7.054], [-7.628, -2.946, 7.067], [-2.508, -5.416, 7.068], [-4.949, -2.061, 7.074], [-7.584, -4.659, 7.067], [-5.013, -7.164, 7.082], [-2.506, -7.11, 7.093], [-5.029, -5.474, 7.115], [-2.477, -3.031, 8.268], [-6.036, -3.797, 8.682], [-6.62, -1.095, 8.692], [-6.546, -6.786, 8.885], [-3.519, -6.223, 9.121], [-8.411, -4.607, 10.55], [-1.465, -1.746, 10.664], [-4.312, -1.501, 11.15], [-5.703, -5.17, 11.432], [-3.072, -3.894, 12.539], [-1.956, 0.06, 12.88], [-8.077, -6.642, 12.806], [-6.886, -2.691, 12.647], [-5.52, -4.949, 14.284], [-4.335, -1.61, 14.154], [-2.874, -5.906, 14.972], [-1.684, -2.242, 14.903], [-7.895, -4.615, 16.269], [-6.631, -0.922, 16.098], [-5.409, -7.303, 16.468], [-3.96, -3.595, 16.689]]}, "structure_relaxed_in_r2scan": {"lattice_angstrom": [[-7.553, 0.0, 0.0], [-2.518, -7.553, 0.0], [3.672, -0.297, 29.666]], "species": ["Ag", "Ag", "Ag", "Ag", "Ca", "Ca", "Ca", "Ca", "C", "C", "C", "C", "C", "C", "C", "C", "C", "C", "C", "C", "C", "C", "C", "C", "C", "C", "C", "C", "C", "C", "C", "C", "C", "C", "C", "C", "C", "C", "C", "C", "C", "C", "C", "C", "C", "C", "C", "C", "C", "C", "C", "C", "C", "C", "C", "C", "C", "C", "C", "C", "C", "C", "C", "C", "C", "C", "C", "C", "C", "C", "C", "C", "C", "C", "C", "C", "C", "C", "C", "C", "C", "C", "C", "C", "C", "C", "C", "C", "C", "C", "C", "C", "C", "C", "C", "C", "C", "C", "C", "C", "C", "C", "C", "C", "C", "C", "C", "C", "C", "C", "C", "C", "C", "C", "C", "C", "C", "C", "C", "C", "C", "C", "C", "C", "C", "C", "C", "C", "C", "C", "C", "C", "C", "C", "C", "C", "C", "C", "C", "C", "C", "C", "C", "C", "C", "C", "C", "C", "C", "C", "C", "C", "C", "C", "C", "C", "C", "C", "C", "C", "C", "C", "C", "C", "C", "C", "C", "Ca", "Ca", "Ca", "Ca", "Ca", "Ag", "Ag", "Ag", "Ag", "Ca", "Ca", "Ca", "Ca", "Ag", "Ag", "Ag", "Ag", "Ca", "Ca", "Ca", "Ca"], "cartesian_positions_angstrom": [[-5.044, -1.763, -11.999], [-6.523, -5.967, -11.861], [-3.912, -6.675, -11.25], [-2.438, -2.612, -11.216], [-5.0, -4.034, -9.85], [-7.393, -1.288, -9.71], [-8.844, -5.032, -9.387], [-3.742, -0.614, -9.284], [-8.72, -7.368, -8.031], [-6.316, -2.91, -7.947], [-3.76, -2.913, -7.961], [-1.299, -2.153, -7.952], [-6.371, -4.579, -7.922], [-3.692, -4.558, -7.904], [-1.322, -0.494, -7.919], [-7.52, -0.048, -7.224], [-5.024, -4.992, -7.19], [-5.047, -2.607, -7.136], [-7.563, -2.512, -7.131], [-2.525, -2.525, -7.12], [-7.623, -7.524, -7.113], [-2.404, -0.088, -7.065], [-2.615, -4.952, -7.05], [-7.451, -4.952, -7.052], [-5.012, -6.308, -6.324], [-2.525, -6.28, -6.308], [-7.5, -6.265, -6.279], [-5.053, -1.272, -6.277], [-7.507, -1.27, -6.232], [-7.621, -3.748, -6.203], [-2.597, -1.285, -6.207], [-2.454, -3.753, -6.191], [-5.039, -3.786, -6.169], [-3.768, -6.297, -5.369], [-6.269, -6.292, -5.367], [-8.809, -6.284, -5.38], [-1.254, -1.274, -5.337], [-3.808, -1.268, -5.338], [-6.286, -1.265, -5.341], [-3.776, -3.775, -5.313], [-6.3, -3.774, -5.316], [-8.81, -3.765, -5.3], [-3.777, -7.558, -4.466], [-8.807, -7.547, -4.471], [-3.781, 0.0, -4.462], [-6.292, -5.037, -4.451], [-3.77, -5.039, -4.453], [-8.813, -5.034, -4.45], [-6.295, -2.518, -4.441], [-3.787, -2.518, -4.44], [-1.257, -2.516, -4.432], [-2.518, -5.036, -3.561], [-2.518, -2.518, -3.561], [-7.553, -5.036, -3.561], [-7.553, -2.518, -3.561], [-7.553, 0.0, -3.561], [-5.036, -5.036, -3.561], [-5.036, -2.518, -3.561], [-5.036, 0.0, -3.561], [-2.518, 0.0, -3.561], [-2.518, -3.777, -2.67], [-2.518, -1.259, -2.67], [-7.553, -3.777, -2.67], [-7.553, -1.259, -2.67], [-2.518, -6.294, -2.67], [-5.036, -3.777, -2.67], [-5.036, -1.259, -2.67], [-7.553, -6.294, -2.67], [-5.036, -6.294, -2.67], [-8.812, -6.294, -1.78], [-1.259, -3.777, -1.78], [-6.294, -6.294, -1.78], [-6.294, -3.777, -1.78], [-6.294, -1.259, -1.78], [-3.777, -6.294, -1.78], [-3.777, -3.777, -1.78], [-3.777, -1.259, -1.78], [-1.259, -1.259, -1.78], [-8.812, -5.036, -0.89], [-1.259, -2.518, -0.89], [-6.294, -5.036, -0.89], [-6.294, -2.518, -0.89], [-6.294, 0.0, -0.89], [-3.777, -5.036, -0.89], [-3.777, -2.518, -0.89], [-3.777, 0.0, -0.89], [-1.259, 0.0, -0.89], [-7.553, -7.553, 0.0], [-7.553, -5.036, 0.0], [-5.036, -7.553, 0.0], [-5.036, -5.036, 0.0], [-5.036, -2.518, 0.0], [-2.518, -7.553, 0.0], [-2.518, -5.036, 0.0], [-2.518, -2.518, 0.0], [-7.553, -2.518, 0.0], [-7.553, -6.294, 0.89], [-7.553, -3.777, 0.89], [-5.036, -6.294, 0.89], [-5.036, -3.777, 0.89], [-5.036, -1.259, 0.89], [-2.518, -6.294, 0.89], [-2.518, -3.777, 0.89], [-2.518, -1.259, 0.89], [-7.553, -1.259, 0.89], [-3.777, -1.259, 1.78], [-6.294, -6.294, 1.78], [-1.259, -1.259, 1.78], [-3.777, -6.294, 1.78], [-3.777, -3.777, 1.78], [-6.294, -1.259, 1.78], [-8.812, -6.294, 1.78], [-8.812, -3.777, 1.78], [-6.294, -3.777, 1.78], [-6.294, -7.553, 2.67], [-6.294, -5.036, 2.67], [-3.777, -7.553, 2.67], [-3.777, -5.036, 2.67], [-3.777, -2.518, 2.67], [-8.812, -7.553, 2.67], [-8.812, -5.036, 2.67], [-1.259, -2.518, 2.67], [-6.294, -2.518, 2.67], [-2.518, -2.518, 3.561], [-2.518, 0.0, 3.561], [-7.553, -2.518, 3.561], [-2.518, -7.553, 3.561], [-2.518, -5.036, 3.561], [-5.036, -2.518, 3.561], [-7.553, -7.553, 3.561], [-7.553, -5.036, 3.561], [-5.036, -5.036, 3.561], [-7.555, -6.294, 4.433], [-2.507, -6.295, 4.444], [-5.048, -6.293, 4.44], [-2.541, -3.782, 4.457], [-7.556, -1.255, 4.45], [-5.032, -3.78, 4.454], [-2.493, -1.253, 4.456], [-5.041, -1.25, 4.451], [-7.544, -3.788, 4.453], [-3.781, -6.294, 5.277], [-1.319, -3.798, 5.326], [-8.752, -6.298, 5.341], [-3.706, -1.235, 5.328], [-6.352, -6.294, 5.337], [-6.35, -1.259, 5.349], [-6.243, -3.788, 5.356], [-3.793, -3.775, 5.411], [-1.241, -1.255, 5.408], [-1.171, -2.579, 6.165], [-3.859, -2.443, 6.17], [-8.812, -5.048, 6.263], [-8.811, -7.554, 6.251], [-6.297, -2.524, 6.251], [-3.77, 0.008, 6.251], [-3.782, -5.121, 6.265], [-3.766, -7.466, 6.269], [-6.3, -5.045, 6.266], [-5.032, -0.416, 7.063], [-7.621, -2.944, 7.081], [-2.508, -5.41, 7.083], [-4.965, -2.067, 7.068], [-7.579, -4.671, 7.11], [-5.029, -7.18, 7.086], [-2.502, -7.117, 7.092], [-5.04, -5.451, 7.111], [-2.461, -3.075, 8.272], [-5.979, -3.793, 8.68], [-6.671, -1.092, 8.688], [-6.679, -6.69, 8.796], [-3.608, -6.273, 9.046], [-8.403, -4.557, 10.514], [-1.523, -1.769, 10.685], [-4.337, -1.458, 11.15], [-5.727, -5.136, 11.418], [-3.1, -3.897, 12.522], [-1.972, 0.08, 12.867], [-8.086, -6.571, 12.826], [-6.917, -2.672, 12.624], [-5.527, -4.924, 14.25], [-4.352, -1.57, 14.069], [-2.901, -5.919, 14.947], [-1.726, -2.253, 14.85], [-7.901, -4.65, 16.239], [-6.641, -0.929, 16.049], [-5.414, -7.284, 16.427], [-3.984, -3.558, 16.572]]}}, {"contact_face": "(110)", "contact_strains_percent": [5.7, -2.8], "area_angstrom2": 57.1, "formula": "C166Ag12Ca16", "electron_barrier_eV": 4.15, "hole_barrier_eV": 1.14, "interface_energy_J_per_m2": 3.84, "k_mesh": [4, 4, 1], "largest_force_eV_per_angstrom": 0.234, "relaxation_settled": true, "thickest_mixed_layer_angstrom": 0.0, "contact_atoms": 28, "contact_atoms_over_3.6_angstrom_from_the_semiconductors": 19, "structure_from_the_learned_potential": {"lattice_angstrom": [[-7.553, 0.0, 0.0], [-2.518, -7.553, 0.0], [-1.172, -0.249, 30.837]], "species": ["Ag", "Ag", "Ag", "Ag", "Ca", "Ca", "Ca", "Ca", "C", "C", "C", "C", "C", "C", "C", "C", "C", "C", "C", "C", "C", "C", "C", "C", "C", "C", "C", "C", "C", "C", "C", "C", "C", "C", "C", "C", "C", "C", "C", "C", "C", "C", "C", "C", "C", "C", "C", "C", "C", "C", "C", "C", "C", "C", "C", "C", "C", "C", "C", "C", "C", "C", "C", "C", "C", "C", "C", "C", "C", "C", "C", "C", "C", "C", "C", "C", "C", "C", "C", "C", "C", "C", "C", "C", "C", "C", "C", "C", "C", "C", "C", "C", "C", "C", "C", "C", "C", "C", "C", "C", "C", "C", "C", "C", "C", "C", "C", "C", "C", "C", "C", "C", "C", "C", "C", "C", "C", "C", "C", "C", "C", "C", "C", "C", "C", "C", "C", "C", "C", "C", "C", "C", "C", "C", "C", "C", "C", "C", "C", "C", "C", "C", "C", "C", "C", "C", "C", "C", "C", "C", "C", "C", "C", "C", "C", "C", "C", "C", "C", "C", "C", "C", "C", "C", "C", "C", "C", "C", "C", "C", "C", "C", "C", "C", "Ca", "Ca", "Ca", "Ca", "Ag", "Ag", "Ag", "Ag", "Ca", "Ca", "Ca", "Ca", "Ag", "Ag", "Ag", "Ag", "Ca", "Ca", "Ca", "Ca"], "cartesian_positions_angstrom": [[-2.486, -6.522, -11.9], [-5.026, -2.774, -11.872], [-7.445, -7.49, -11.428], [-2.46, -3.75, -11.297], [-7.502, -1.552, -9.976], [-4.612, -5.978, -9.609], [-3.748, -1.721, -9.184], [-8.69, -5.712, -9.071], [-1.276, -0.449, -7.962], [-6.25, -0.454, -7.938], [-6.248, -7.095, -7.933], [-1.338, -2.049, -7.895], [-6.21, -2.019, -7.863], [-6.212, -5.54, -7.859], [-2.961, -5.068, -7.223], [-7.544, -2.462, -7.171], [-7.556, -0.116, -7.149], [-7.519, -7.54, -7.124], [-5.006, -7.549, -7.118], [-7.339, -5.096, -7.096], [-2.444, -2.437, -7.061], [-4.798, -5.081, -7.04], [-5.109, -2.44, -7.035], [-7.522, -3.789, -6.354], [-2.588, -3.775, -6.353], [-2.58, -6.31, -6.33], [-5.022, -3.761, -6.272], [-7.609, -6.297, -6.23], [-2.586, -1.235, -6.193], [-4.943, -1.229, -6.186], [-4.955, -6.319, -6.177], [-7.549, -1.267, -6.158], [-8.817, -3.807, -5.427], [-8.842, -6.283, -5.389], [-6.295, -3.767, -5.364], [-3.773, -3.738, -5.35], [-6.284, -6.306, -5.327], [-6.281, -1.247, -5.305], [-1.262, -1.257, -5.303], [-3.754, -6.331, -5.312], [-3.768, -1.244, -5.28], [-8.827, -5.035, -4.491], [-1.269, -2.532, -4.467], [-6.294, -5.031, -4.459], [-3.764, -5.035, -4.456], [-8.825, -7.54, -4.453], [-6.29, -2.519, -4.441], [-3.775, -2.516, -4.431], [-6.288, -7.544, -4.428], [-1.251, -0.005, -4.423], [-2.518, -5.036, -3.561], [-2.518, -2.518, -3.561], [-7.553, -5.036, -3.561], [-7.553, -2.518, -3.561], [-7.553, 0.0, -3.561], [-5.036, -5.036, -3.561], [-5.036, -2.518, -3.561], [-5.036, 0.0, -3.561], [-2.518, 0.0, -3.561], [-2.518, -3.777, -2.67], [-2.518, -1.259, -2.67], [-7.553, -3.777, -2.67], [-7.553, -1.259, -2.67], [-2.518, -6.294, -2.67], [-5.036, -3.777, -2.67], [-5.036, -1.259, -2.67], [-7.553, -6.294, -2.67], [-5.036, -6.294, -2.67], [-8.812, -6.294, -1.78], [-1.259, -3.777, -1.78], [-6.294, -6.294, -1.78], [-6.294, -3.777, -1.78], [-6.294, -1.259, -1.78], [-3.777, -6.294, -1.78], [-3.777, -3.777, -1.78], [-3.777, -1.259, -1.78], [-1.259, -1.259, -1.78], [-8.812, -5.036, -0.89], [-1.259, -2.518, -0.89], [-6.294, -5.036, -0.89], [-6.294, -2.518, -0.89], [-6.294, 0.0, -0.89], [-3.777, -5.036, -0.89], [-3.777, -2.518, -0.89], [-3.777, 0.0, -0.89], [-1.259, 0.0, -0.89], [-7.553, -7.553, 0.0], [-7.553, -5.036, 0.0], [-5.036, -7.553, 0.0], [-5.036, -5.036, 0.0], [-5.036, -2.518, 0.0], [-2.518, -7.553, 0.0], [-2.518, -5.036, 0.0], [-2.518, -2.518, 0.0], [-7.553, -2.518, 0.0], [-7.553, -6.294, 0.89], [-7.553, -3.777, 0.89], [-5.036, -6.294, 0.89], [-5.036, -3.777, 0.89], [-5.036, -1.259, 0.89], [-2.518, -6.294, 0.89], [-2.518, -3.777, 0.89], [-2.518, -1.259, 0.89], [-7.553, -1.259, 0.89], [-3.777, -1.259, 1.78], [-6.294, -6.294, 1.78], [-1.259, -1.259, 1.78], [-3.777, -6.294, 1.78], [-3.777, -3.777, 1.78], [-6.294, -1.259, 1.78], [-8.812, -6.294, 1.78], [-8.812, -3.777, 1.78], [-6.294, -3.777, 1.78], [-6.294, -7.553, 2.67], [-6.294, -5.036, 2.67], [-3.777, -7.553, 2.67], [-3.777, -5.036, 2.67], [-3.777, -2.518, 2.67], [-8.812, -7.553, 2.67], [-8.812, -5.036, 2.67], [-1.259, -2.518, 2.67], [-6.294, -2.518, 2.67], [-2.518, -2.518, 3.561], [-2.518, 0.0, 3.561], [-7.553, -2.518, 3.561], [-2.518, -7.553, 3.561], [-2.518, -5.036, 3.561], [-5.036, -2.518, 3.561], [-7.553, -7.553, 3.561], [-7.553, -5.036, 3.561], [-5.036, -5.036, 3.561], [-5.033, -6.296, 4.439], [-7.546, -1.262, 4.44], [-2.517, -3.777, 4.444], [-2.513, -1.27, 4.456], [-7.554, -3.786, 4.451], [-2.512, -6.284, 4.46], [-5.034, -3.757, 4.455], [-5.037, -1.256, 4.462], [-7.551, -6.303, 4.465], [-3.786, -6.272, 5.304], [-1.238, -1.261, 5.308], [-8.816, -3.8, 5.333], [-6.28, -6.32, 5.333], [-6.31, -1.256, 5.342], [-3.775, -3.736, 5.337], [-6.291, -3.778, 5.341], [-3.771, -1.258, 5.364], [-8.809, -6.304, 5.385], [-3.776, -7.534, 6.15], [-6.282, -5.122, 6.214], [-3.791, -4.936, 6.208], [-1.241, -2.605, 6.215], [-6.328, -2.466, 6.231], [-6.268, -7.548, 6.283], [-3.77, -2.503, 6.295], [-8.835, -7.553, 6.302], [-8.818, -5.038, 6.312], [-2.449, -2.401, 7.047], [-2.597, -5.116, 7.068], [-7.488, -4.958, 7.073], [-5.029, -0.122, 7.108], [-4.95, -7.526, 7.138], [-5.041, -5.02, 7.132], [-7.58, -2.516, 7.156], [-0.092, -0.01, 7.151], [-5.111, -2.494, 7.196], [-2.011, -1.293, 7.837], [-3.008, -6.221, 7.89], [-7.087, -3.855, 7.896], [-0.47, -1.272, 7.944], [-4.636, -6.262, 7.959], [-5.471, -3.787, 7.972], [-5.089, -1.2, 8.0], [-3.086, -3.624, 9.19], [-7.091, -6.386, 9.219], [-6.395, -2.417, 9.794], [-3.764, -7.355, 10.029], [-3.804, -1.245, 11.443], [-8.858, -5.069, 11.494], [-1.243, -2.288, 11.988], [-6.234, -5.994, 12.097], [-6.277, -0.267, 13.058], [-3.828, -4.087, 13.012], [-2.455, -0.332, 14.141], [-7.52, -4.056, 14.166], [-2.49, -5.925, 15.233], [-5.001, -2.15, 15.204], [-2.412, -3.104, 15.771], [-7.437, -6.852, 15.786], [-7.457, -1.176, 16.821], [-4.947, -4.941, 16.832], [-3.614, -1.172, 17.92], [-8.637, -4.905, 18.003]]}, "structure_relaxed_in_r2scan": {"lattice_angstrom": [[-7.553, 0.0, 0.0], [-2.518, -7.553, 0.0], [-1.168, -0.189, 30.719]], "species": ["Ag", "Ag", "Ag", "Ag", "Ca", "Ca", "Ca", "Ca", "C", "C", "C", "C", "C", "C", "C", "C", "C", "C", "C", "C", "C", "C", "C", "C", "C", "C", "C", "C", "C", "C", "C", "C", "C", "C", "C", "C", "C", "C", "C", "C", "C", "C", "C", "C", "C", "C", "C", "C", "C", "C", "C", "C", "C", "C", "C", "C", "C", "C", "C", "C", "C", "C", "C", "C", "C", "C", "C", "C", "C", "C", "C", "C", "C", "C", "C", "C", "C", "C", "C", "C", "C", "C", "C", "C", "C", "C", "C", "C", "C", "C", "C", "C", "C", "C", "C", "C", "C", "C", "C", "C", "C", "C", "C", "C", "C", "C", "C", "C", "C", "C", "C", "C", "C", "C", "C", "C", "C", "C", "C", "C", "C", "C", "C", "C", "C", "C", "C", "C", "C", "C", "C", "C", "C", "C", "C", "C", "C", "C", "C", "C", "C", "C", "C", "C", "C", "C", "C", "C", "C", "C", "C", "C", "C", "C", "C", "C", "C", "C", "C", "C", "C", "C", "C", "C", "C", "C", "C", "C", "C", "C", "C", "C", "C", "C", "Ca", "Ca", "Ca", "Ca", "Ag", "Ag", "Ag", "Ag", "Ca", "Ca", "Ca", "Ca", "Ag", "Ag", "Ag", "Ag", "Ca", "Ca", "Ca", "Ca"], "cartesian_positions_angstrom": [[-2.475, -6.527, -11.912], [-5.013, -2.81, -11.861], [-7.473, -7.515, -11.422], [-2.456, -3.77, -11.296], [-7.499, -1.589, -9.92], [-4.574, -6.009, -9.6], [-3.771, -1.714, -9.205], [-8.763, -5.725, -9.048], [-1.272, -0.421, -7.989], [-6.255, -0.435, -7.983], [-6.244, -7.091, -7.934], [-1.342, -2.08, -7.926], [-6.2, -2.065, -7.907], [-6.173, -5.541, -7.749], [-2.975, -5.061, -7.235], [-7.542, -2.47, -7.182], [-7.56, -0.114, -7.159], [-7.538, -7.547, -7.14], [-5.005, -7.55, -7.114], [-7.308, -5.087, -7.075], [-2.457, -2.438, -7.06], [-4.792, -5.057, -7.041], [-5.093, -2.438, -7.046], [-7.52, -3.781, -6.338], [-2.586, -3.773, -6.344], [-2.594, -6.319, -6.325], [-5.019, -3.744, -6.255], [-7.617, -6.316, -6.237], [-2.575, -1.235, -6.192], [-4.958, -1.227, -6.188], [-4.966, -6.322, -6.165], [-7.554, -1.27, -6.175], [-8.82, -3.811, -5.427], [-8.853, -6.28, -5.392], [-6.289, -3.764, -5.364], [-3.773, -3.739, -5.348], [-6.287, -6.309, -5.32], [-6.288, -1.247, -5.319], [-1.262, -1.264, -5.313], [-3.76, -6.325, -5.305], [-3.768, -1.243, -5.288], [-8.825, -5.038, -4.487], [-1.268, -2.537, -4.475], [-6.296, -5.031, -4.461], [-3.764, -5.028, -4.455], [-8.826, -7.54, -4.458], [-6.285, -2.513, -4.453], [-3.776, -2.513, -4.435], [-6.294, -7.549, -4.426], [-1.253, -0.009, -4.427], [-2.518, -5.036, -3.561], [-2.518, -2.518, -3.561], [-7.553, -5.036, -3.561], [-7.553, -2.518, -3.561], [-7.553, 0.0, -3.561], [-5.036, -5.036, -3.561], [-5.036, -2.518, -3.561], [-5.036, 0.0, -3.561], [-2.518, 0.0, -3.561], [-2.518, -3.777, -2.67], [-2.518, -1.259, -2.67], [-7.553, -3.777, -2.67], [-7.553, -1.259, -2.67], [-2.518, -6.294, -2.67], [-5.036, -3.777, -2.67], [-5.036, -1.259, -2.67], [-7.553, -6.294, -2.67], [-5.036, -6.294, -2.67], [-8.812, -6.294, -1.78], [-1.259, -3.777, -1.78], [-6.294, -6.294, -1.78], [-6.294, -3.777, -1.78], [-6.294, -1.259, -1.78], [-3.777, -6.294, -1.78], [-3.777, -3.777, -1.78], [-3.777, -1.259, -1.78], [-1.259, -1.259, -1.78], [-8.812, -5.036, -0.89], [-1.259, -2.518, -0.89], [-6.294, -5.036, -0.89], [-6.294, -2.518, -0.89], [-6.294, 0.0, -0.89], [-3.777, -5.036, -0.89], [-3.777, -2.518, -0.89], [-3.777, 0.0, -0.89], [-1.259, 0.0, -0.89], [-7.553, -7.553, 0.0], [-7.553, -5.036, 0.0], [-5.036, -7.553, 0.0], [-5.036, -5.036, 0.0], [-5.036, -2.518, 0.0], [-2.518, -7.553, 0.0], [-2.518, -5.036, 0.0], [-2.518, -2.518, 0.0], [-7.553, -2.518, 0.0], [-7.553, -6.294, 0.89], [-7.553, -3.777, 0.89], [-5.036, -6.294, 0.89], [-5.036, -3.777, 0.89], [-5.036, -1.259, 0.89], [-2.518, -6.294, 0.89], [-2.518, -3.777, 0.89], [-2.518, -1.259, 0.89], [-7.553, -1.259, 0.89], [-3.777, -1.259, 1.78], [-6.294, -6.294, 1.78], [-1.259, -1.259, 1.78], [-3.777, -6.294, 1.78], [-3.777, -3.777, 1.78], [-6.294, -1.259, 1.78], [-8.812, -6.294, 1.78], [-8.812, -3.777, 1.78], [-6.294, -3.777, 1.78], [-6.294, -7.553, 2.67], [-6.294, -5.036, 2.67], [-3.777, -7.553, 2.67], [-3.777, -5.036, 2.67], [-3.777, -2.518, 2.67], [-8.812, -7.553, 2.67], [-8.812, -5.036, 2.67], [-1.259, -2.518, 2.67], [-6.294, -2.518, 2.67], [-2.518, -2.518, 3.561], [-2.518, 0.0, 3.561], [-7.553, -2.518, 3.561], [-2.518, -7.553, 3.561], [-2.518, -5.036, 3.561], [-5.036, -2.518, 3.561], [-7.553, -7.553, 3.561], [-7.553, -5.036, 3.561], [-5.036, -5.036, 3.561], [-5.035, -6.296, 4.438], [-7.55, -1.259, 4.44], [-2.519, -3.774, 4.449], [-2.516, -1.266, 4.455], [-7.551, -3.788, 4.453], [-2.514, -6.288, 4.456], [-5.037, -3.759, 4.454], [-5.036, -1.25, 4.467], [-7.553, -6.307, 4.462], [-3.784, -6.281, 5.312], [-1.241, -1.273, 5.312], [-8.815, -3.809, 5.332], [-6.28, -6.315, 5.335], [-6.312, -1.248, 5.349], [-3.782, -3.739, 5.341], [-6.29, -3.77, 5.344], [-3.778, -1.248, 5.37], [-8.812, -6.308, 5.371], [-3.771, -7.55, 6.161], [-6.274, -5.101, 6.208], [-3.805, -4.944, 6.209], [-1.243, -2.604, 6.207], [-6.32, -2.473, 6.24], [-6.262, -7.542, 6.279], [-3.761, -2.491, 6.286], [-8.834, -7.553, 6.292], [-8.814, -5.054, 6.287], [-2.455, -2.436, 7.053], [-2.591, -5.14, 7.049], [-7.489, -4.975, 7.058], [-5.03, -0.057, 7.118], [-4.955, -7.535, 7.137], [-5.039, -5.017, 7.137], [-7.585, -2.535, 7.149], [-0.074, -0.024, 7.162], [-5.113, -2.48, 7.211], [-2.082, -1.301, 7.856], [-2.982, -6.221, 7.885], [-7.153, -3.878, 7.941], [-0.432, -1.29, 7.98], [-4.648, -6.26, 7.966], [-5.428, -3.789, 8.004], [-5.039, -1.168, 8.046], [-3.095, -3.581, 9.212], [-7.017, -6.39, 9.242], [-6.433, -2.458, 9.754], [-3.748, -7.425, 9.905], [-3.812, -1.262, 11.389], [-8.887, -5.113, 11.487], [-1.301, -2.345, 11.946], [-6.305, -6.072, 12.174], [-6.302, -0.296, 13.043], [-3.87, -4.113, 13.013], [-2.499, -0.423, 14.119], [-7.573, -4.066, 14.156], [-2.489, -5.924, 15.182], [-5.024, -2.154, 15.147], [-2.466, -3.144, 15.74], [-7.455, -6.87, 15.711], [-7.446, -1.152, 16.736], [-4.957, -4.937, 16.736], [-3.646, -1.174, 17.814], [-8.635, -4.906, 17.904]]}}], "notes_on_the_results": {"notes": ["the search could add or remove atoms at the chemical potentials given, as if from a reservoir, and the interface energy includes what that gained; had the two crystals been their only source, with pure elements left over, the same cells would give 4.06 J/m², or less if those elements reacted in turn"]}, "run_times": ["structure search with the learned potential PET-MAD, 2 runs (188 to 194 atoms): 1,135 to 1,489 s each on 16 vCPUs (AMD EPYC).", "r²SCAN relaxation in our DFT code, 2 runs (188 to 194 atoms): 262 to 320 s each on 16 vCPUs (AMD EPYC).", "r²SCAN single point in our DFT code (188 atoms): 214 s on 16 vCPUs (AMD EPYC).", "r²SCAN single point in our DFT code (194 atoms): 256 s on 16 vCPUs (Intel Xeon)."]}